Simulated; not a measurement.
{"material": "amorphous Si₅₉La₂₇Al₁₄ oxynitride with 18% N", "family": "silicate glasses and oxynitrides", "design": {"base": "Si", "second": "Al", "second_percent": 14, "third": "La", "third_percent": 27, "fourth": null, "fourth_percent": 0, "nitrogen": 18}, "nominal_atomic_percent": {"Al": 5.29, "La": 10.2, "N": 11.2, "O": 51.02, "Si": 22.29}, "method": "One cell of this glass, which learned potentials quenched from the melt and DFT then relaxed. One cell's values scatter about the glass's. Springs kept the hot anions from pairing. So fast a quench leaves more disorder than a real glass has, and the composition may really crystallise or unmix. VASP then calculated the cells in r²SCAN+rVV10 at one k-point, without spin. A cell counts as relaxed if no force is over 0.15 eV/Å. A learned potential proposes how the ions follow a strain or a field, and directions in which it slides are pinned. That can leave one cell's modulus a fifth too high. The moduli are Voigt's averages, an upper bound. Neighbours are counted within 1.32 times the cation's usual distance to its three nearest anions, and their means are over the cations. The mean bond length averages each kind of bond's median. The formation energy is from the elements' crystals and molecules, whose runs had their own cutoff and k-meshes, with no correction. The electrons' responses are plain r²SCAN's. The spectrum is of independent electrons on a finer mesh, with the empty bands raised by HSE06's shift. Tauc's line is fitted where α is 30,000 to 200,000 per cm, and no gap is given where it ends well below the cells' lowest transitions. The index is at 633 nm, from ε∞ in a finite field, with that spectrum's dispersion.", "check_against_measurements": {"summary": "Against measurements on dense films and bulk glasses of oxides and oxynitrides, this method's mean error, and its root-mean-square error in a change, were: density 1% low and 5% (45 cases); Young's modulus 18% low and 21% (29 cases); index 1% high and 3% (34 cases); dielectric constant κ 3% low and 37% (76 cases); Tauc gap 13% low and 23% (31 cases, and 1 with no value). Over amorphous materials of all sorts, they were 1% high and 2% for 50 bond lengths, and 1% high and 13% for 53 coordination numbers. No formation energy or thermal conductivity was compared.", "properties": {"density": {"bar": "met", "least_change_taken_as_resolved": "12%"}, "Young's modulus": {"bar": "missed, with an error in a change of 21% (23% among films), against a bar of 11% and 64% for predicting no change", "least_change_taken_as_resolved": "26%"}, "refractive index": {"bar": "missed, with an error in a change of 4.1% among films, against a bar of 3.5% and 19% for predicting no change", "least_change_taken_as_resolved": "7%"}, "dielectric constant κ": {"bar": "missed, with an error in a change of 37% (45% among films), against a bar of 15% and 90% for predicting no change", "least_change_taken_as_resolved": "45%"}, "Tauc gap": {"bar": "missed, with an error in a change of 23%, against a bar of 9% and 39% for predicting no change", "least_change_taken_as_resolved": "26%"}, "mean bond length": {"bar": "missed, with an error in a change of 2.7% among films, against a bar of 2% and 22% for predicting no change", "least_change_taken_as_resolved": "4%"}, "mean coordination number": {"bar": "missed, with an error in a change of 13% (15% among films), against a bar of 10% and 69% for predicting no change", "least_change_taken_as_resolved": "17%"}}}, "atoms_in_the_cell": {"Al": 5, "La": 10, "N": 11, "O": 50, "Si": 22}, "density_g_per_cm3": 4.018, "youngs_modulus_gpa": 93.89, "mean_coordination": 4.811, "mean_bond_length_angstrom": 2.018, "formation_energy_ev_per_atom": -2.873, "bulk_modulus_gpa": 82.319, "shear_modulus_gpa": 35.838, "failures": [], "structure_from_the_learned_potential": {"cubic_cell_side_angstrom": 10.857, "positions_angstrom": {"Al": [[0.443, 0.397, 6.797], [5.111, 3.726, 4.473], [4.009, 0.773, 0.75], [8.607, 1.126, 1.884], [6.15, 10.493, 3.529]], "La": [[9.433, 5.135, 5.93], [8.573, 2.384, 9.359], [4.711, 6.813, 6.899], [3.907, 1.313, 5.912], [7.9, 0.592, 6.126], [9.596, 4.252, 1.985], [2.077, 5.837, 0.291], [1.354, 10.494, 2.411], [2.554, 5.635, 3.726], [4.603, 3.256, 9.684]], "N": [[6.671, 4.228, 8.659], [1.973, 7.871, 10.148], [10.707, 1.905, 0.414], [3.348, 9.787, 0.869], [0.923, 6.016, 8.384], [7.896, 2.671, 1.056], [4.627, 10.277, 7.394], [9.359, 10.507, 1.141], [3.393, 3.354, 4.15], [2.749, 8.086, 7.485], [1.861, 3.496, 1.731]], "O": [[9.838, 7.289, 6.353], [4.909, 0.755, 9.99], [10.634, 3.842, 4.239], [0.692, 1.442, 8.174], [2.536, 10.279, 9.055], [9.465, 0.3, 9.387], [5.061, 2.293, 1.056], [3.309, 1.082, 2.543], [8.103, 5.149, 3.766], [2.524, 5.87, 5.966], [6.226, 3.155, 3.293], [10.062, 10.054, 6.442], [3.554, 5.237, 8.21], [6.101, 5.849, 2.238], [8.908, 6.064, 8.874], [2.559, 1.469, 0.078], [0.095, 8.6, 8.351], [9.466, 7.726, 3.792], [0.819, 10.199, 0.055], [0.446, 6.074, 2.653], [8.272, 8.933, 7.737], [7.757, 8.479, 2.007], [6.612, 7.132, 8.68], [5.825, 0.61, 4.925], [8.427, 8.39, 10.337], [5.247, 5.495, 4.553], [1.052, 8.541, 3.405], [10.025, 3.909, 8.393], [4.465, 5.264, 0.196], [7.139, 5.417, 6.396], [6.689, 1.048, 8.11], [7.073, 5.786, 10.8], [6.885, 7.407, 4.288], [3.284, 2.2, 8.048], [2.086, 10.627, 6.483], [1.518, 3.74, 7.103], [9.512, 1.696, 3.29], [8.059, 2.955, 6.62], [6.343, 9.616, 9.405], [3.315, 7.278, 2.165], [5.315, 7.771, 0.635], [1.281, 1.696, 3.776], [10.454, 1.553, 5.731], [6.843, 0.767, 2.338], [10.245, 8.008, 1.326], [1.715, 3.453, 9.766], [5.464, 3.325, 6.195], [5.035, 9.348, 2.848], [10.563, 5.177, 10.762], [7.704, 9.822, 4.216]], "Si": [[6.657, 5.88, 3.746], [10.669, 2.238, 4.303], [3.033, 9.749, 7.597], [8.916, 8.883, 0.934], [4.262, 8.529, 1.661], [10.767, 7.589, 2.819], [2.58, 2.519, 2.96], [7.334, 5.708, 9.193], [9.813, 8.626, 7.194], [5.556, 0.002, 8.709], [7.998, 8.358, 3.613], [6.797, 3.934, 6.956], [1.739, 2.624, 8.294], [7.446, 8.539, 9.074], [1.409, 2.558, 0.347], [5.684, 6.186, 0.732], [6.434, 2.378, 1.902], [10.353, 5.277, 9.159], [2.249, 9.492, 10.428], [1.448, 7.682, 8.544], [10.351, 0.313, 10.722], [2.129, 5.216, 7.399]]}}, "structure_relaxed_by_dft": {"cubic_cell_side_angstrom": 10.856, "positions_angstrom": {"Al": [[0.438, 0.388, 6.805], [5.114, 3.731, 4.476], [4.004, 0.763, 0.755], [8.616, 1.14, 1.869], [6.146, 10.51, 3.522]], "La": [[9.422, 5.121, 5.947], [8.571, 2.394, 9.37], [4.731, 6.824, 6.904], [3.89, 1.326, 5.905], [7.897, 0.599, 6.126], [9.619, 4.249, 1.998], [2.101, 5.83, 0.261], [1.318, 10.501, 2.391], [2.54, 5.624, 3.733], [4.619, 3.239, 9.679]], "N": [[6.679, 4.223, 8.672], [1.961, 7.868, 10.144], [10.695, 1.902, 0.395], [3.341, 9.779, 0.866], [0.925, 6.006, 8.388], [7.894, 2.686, 1.047], [4.626, 10.26, 7.386], [9.354, 10.516, 1.117], [3.396, 3.351, 4.148], [2.738, 8.078, 7.486], [1.848, 3.493, 1.735]], "O": [[9.851, 7.274, 6.345], [4.888, 0.747, 9.988], [10.657, 3.845, 4.267], [0.696, 1.43, 8.181], [2.536, 10.273, 9.047], [9.459, 0.297, 9.352], [5.059, 2.285, 1.058], [3.319, 1.073, 2.549], [8.109, 5.159, 3.78], [2.518, 5.866, 5.965], [6.23, 3.164, 3.296], [10.06, 10.046, 6.423], [3.564, 5.236, 8.217], [6.108, 5.868, 2.25], [8.916, 6.054, 8.878], [2.54, 1.447, 0.097], [0.078, 8.596, 8.351], [9.465, 7.746, 3.799], [0.812, 10.193, 0.034], [0.435, 6.076, 2.677], [8.265, 8.927, 7.719], [7.757, 8.475, 2.004], [6.617, 7.136, 8.682], [5.823, 0.629, 4.923], [8.44, 8.389, 10.328], [5.246, 5.5, 4.558], [1.054, 8.562, 3.404], [10.038, 3.897, 8.394], [4.485, 5.252, 0.199], [7.11, 5.426, 6.411], [6.656, 1.076, 8.104], [7.088, 5.797, 10.805], [6.88, 7.423, 4.304], [3.29, 2.186, 8.057], [2.08, 10.62, 6.48], [1.531, 3.731, 7.109], [9.536, 1.71, 3.274], [8.052, 2.957, 6.624], [6.349, 9.627, 9.403], [3.32, 7.26, 2.152], [5.313, 7.774, 0.623], [1.294, 1.687, 3.782], [10.449, 1.545, 5.737], [6.853, 0.777, 2.338], [10.251, 8.018, 1.331], [1.729, 3.448, 9.775], [5.45, 3.326, 6.204], [5.035, 9.349, 2.851], [10.563, 5.157, 10.766], [7.701, 9.841, 4.208]], "Si": [[6.66, 5.893, 3.76], [10.681, 2.235, 4.312], [3.034, 9.738, 7.589], [8.915, 8.887, 0.931], [4.256, 8.527, 1.658], [10.765, 7.598, 2.828], [2.59, 2.514, 2.955], [7.338, 5.711, 9.195], [9.808, 8.619, 7.178], [5.543, 0.001, 8.7], [7.994, 8.37, 3.614], [6.783, 3.933, 6.967], [1.741, 2.616, 8.302], [7.451, 8.548, 9.071], [1.403, 2.552, 0.353], [5.696, 6.19, 0.74], [6.439, 2.388, 1.9], [10.364, 5.272, 9.157], [2.248, 9.488, 10.421], [1.435, 7.681, 8.539], [10.347, 0.311, 10.693], [2.135, 5.213, 7.404]]}}, "run_times": ["melt and quench on the learned potential PET-MAD-S 1.6 (with VASP's single points, to correct its pressure), 6 runs (98 to 103 atoms): 5,913 to 7,333 s each on 4 vCPUs (AMD EPYC).", "r²SCAN+rVV10 relaxation in VASP, 6 runs (98 to 103 atoms): 288 to 1,149 s each on 16 vCPUs (AMD EPYC).", "r²SCAN response to a field in VASP, 4 runs (98 atoms): 1,122 to 1,870 s each on 16 vCPUs (AMD EPYC, Intel Xeon).", "r²SCAN+rVV10 force constants in VASP, 4 runs (98 atoms): 475 to 1,328 s each on 16 vCPUs (AMD EPYC).", "r²SCAN+rVV10 elastic constants in VASP, 6 runs (98 to 103 atoms): 839 to 1,720 s each on 16 vCPUs (AMD EPYC, Intel Xeon).", "HSE06 levels in VASP, 4 runs (98 atoms): 164 to 335 s each on 16 vCPUs (AMD EPYC).", "r²SCAN optical spectrum in VASP, 4 runs (98 atoms): 701 to 1,345 s each on 16 vCPUs (AMD EPYC)."]}